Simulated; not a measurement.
{"formula": "RaMnO3", "space_group": "P6_3/mmc", "property": "magnetocrystalline anisotropy and orbital moments", "method": {"name": "r²SCAN with spin–orbit coupling, in the projected form, by second variation, without the spins' canting", "program": "dft", "known_error": "On insulators with first-row d³ or high-spin d⁵ ions in our tests, it missed the measured anisotropy by up to 0.35 meV per magnetic atom. On eight of those in the DFT code, second variation missed by up to 0.13 meV, which was half of that crystal's measured value, and gave the wrong sign for one with a tiny anisotropy. r²SCAN has no unique form for spins that can tilt. On 60 random magnets with small cells, in the DFT code but with older PAW data and coarser k-meshes, the spin–orbit part in its multicollinear form, which we trust less, differed from the projected form's by a median of 21%, and had the other sign for 6."}, "notes": ["These values belong to the calculated collinear order, which may well not be the real one, and another order would have others.", "Spin–orbit coupling is added to the collinear state by second variation. In r²SCAN the spin moments within atomic spheres are Mn ±2.42 μB. This calculation leaves out the U, so its moments and gap differ from the ground state's. Without spin–orbit coupling, and on a rough k-mesh, the gap is about 2.7 eV.", "With so heavy an element, second variation can be a third off a self-consistent result.", "The anisotropy is for 0 K, and includes the dipolar energy. We haven't tested the orbital moments against measurements.", "The remaining notes are on the crystal's structure and ground state.", "Nearly all the compounds of Ra from which the hull is built are copies of like elements' compounds, so a missing competing phase is likelier than usual.", "In our tests on oxides, the gap in r²SCAN with a U missed measured ones by 0.5 eV on average, and was about as often too wide as too narrow.", "r²SCAN+U can choose the wrong magnetic order, or give one to a crystal that really has none."], "values": {"anisotropy_constant_MJ_per_m3": -0.25, "anisotropy_energy_meV_per_magnetic_atom": -0.11, "easy_plane_at_right_angles_to": "c", "direction_is_clear_of_the_known_error": false, "orbital_moments_μB": {"spins along c": {"Mn": -0.009}, "spins along b": {"Mn": -0.01}}}, "structure": {"cell": {"a": 5.861, "c": 4.868}, "sites": [["Ra", "2c", "1/3", "2/3", 0.25], ["Mn", "2a", 0, 0, 0], ["O", "6h", 0.8554, 0.7108, 0.25]], "relaxed_in": "r²SCAN+U (U = 1.7 eV on Mn)", "starting_structure": "a guess, made by putting other elements into another crystal's structure, with its cell estimated from like compounds, by learned potentials and a fit to DFT's volumes"}, "ground_state": {"method": "r²SCAN+U", "program": "dft", "energy_above_hull_meV_per_atom": 0, "magnetic_order": "antiferromagnetic"}, "notes_on_the_results": {"notes": ["In the calculated order, spins are opposed in all of the Mn–Mn pairs at 2.43 Å. The real crystal's pattern can be another.", "The spins come out lying in the plane at right angles to c. Along c they cost 0.113 meV per magnetic atom more, so K = −0.249 MJ/m³. In our tests on insulators semilocal functionals have missed by as much as this K, so which direction is easiest is in some doubt. The order has less symmetry than the crystal, and this is for the domain whose spins are reversed by the shortest step along [110] and kept by that along b.", "In meV per magnetic atom, the energy along b less that along c is made of −0.044 from spin–orbit coupling in second variation and −0.069 from the dipolar fields between the atoms (without a sample's shape). Half the change in each element's spin–orbit energy is Ra +0.015, Mn −0.057, O +0.002. That splits what two elements cause together equally between them, and would add up to the first part if second order were exact.", "Orbital moments are means over a site's atoms, projected on orthogonalised (Löwdin) atomic orbitals, in second variation, and positive where parallel to the atom's spin.", "The dipolar part is summed over the spin density of the run without spin–orbit coupling. It leaves out each atom's field on itself, taking an atom to be all the points that lie nearest to it. With touching spheres as the atoms, it would be −0.075 meV per magnetic atom, in place of −0.069.", "In its projected form, r²SCAN sees the spin density only along the direction that is being tested, so a tilt of the spins away from that direction has no exchange field. Symmetry lets the spins cant when they lie along some of these directions. The projected form leaves out the energy of that canting, which can exceed the whole anisotropy, and reverse its sign. Second variation in the multicollinear form, which includes canting but can also give an ion a false anisotropy, above all one of spin ½, would make the whole energy along b less that along c −0.118 meV per magnetic atom, in place of −0.113.", "The finest k-mesh has 256 points, with a smearing of 0.05 eV. The directions are compared by their free energies at that smearing. The PAW data and the cutoff, of 594 eV, are the defaults of the DFT code.", "The remaining notes are on the crystal's structure and ground state.", "The crystal's relaxation began in space group P6_3mc with 10 atoms in the primitive cell, and ended within 0.03 Å of the higher symmetry of space group P6_3/mmc."]}, "run_times": {"this_property": ["r²SCAN single point (20 atoms, 32 k-points, spin-polarised): 37 s on 4 vCPUs (Intel Xeon).", "NumPy and SciPy, dipolar sum over the spin density: 18 s on 4 vCPUs (Intel Xeon).", "r²SCAN single point with force-theorem magnetic anisotropy, continued from the converged state, 3 runs (20 atoms, 32 k-points, spin-polarised): from 4.4 min to 15 min (256-point k-mesh for the non-self-consistent bands) on 4 vCPUs (Intel Xeon), summing to 34 min.", "Together these used 2.3 vCPU-hours."]}}